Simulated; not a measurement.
{"formula": "K2Zn(NH2)4", "space_group": "P-1", "property": "infrared spectrum", "method": {"name": "r²SCAN, from the harmonic vibrations at Γ and the Born charges", "program": "dft", "known_error": "In our tests of r²SCAN on 200 measured infrared and Raman lines of 41 crystals, half of the frequencies were within 1.6% and nine in ten within 7%, soft ones worst, but no intensity was compared with a measurement."}, "notes": ["By symmetry, the optical modes are 45Ag, seen in Raman spectra alone; and 42Au, seen in infrared spectra alone.", "Only a few kinds of bond are examined in naming a mode's motion, so it may also stretch others.", "The lines are at their harmonic, transverse frequencies. Stability away from Γ wasn't calculated. Intensities are areas, averaged over directions and for a mole of the formula as it's written. A relative one has the largest as 100, and is null where symmetry forbids the line. Only the main shares of the kinetic energy are given.", "Harmonic stretches of bonds to H lie several per cent above the real ones.", "The remaining notes are on the crystal's structure and ground state.", "The gap in r²SCAN is typically 20 to 30% too narrow, by our tests."], "caution": "Some of these results are doubtful; see the notes after them.", "structure": {"cell": {"a": 6.688, "b": 7.427, "c": 7.888, "alpha": 72.67, "beta": 84.77, "gamma": 63.98}, "sites": [["K", "2i", 0.2036, 0.0639, 0.3203], ["K", "2i", 0.2499, 0.0026, 0.8654], ["Zn", "2i", 0.2845, 0.6003, 0.2306], ["N", "2i", 0.0744, 0.7262, 0.415], ["N", "2i", 0.0986, 0.694, 0.0024], ["N", "2i", 0.4601, 0.2812, 0.3323], ["N", "2i", 0.5039, 0.7343, 0.1812], ["H", "2i", 0.0311, 0.344, 0.5549], ["H", "2i", -0.0027, 0.6196, 0.0349], ["H", "2i", 0.1784, 0.6537, 0.5262], ["H", "2i", 0.2086, 0.6141, 0.9226], ["H", "2i", 0.3886, 0.3484, 0.7098], ["H", "2i", 0.3843, 0.7308, 0.6517], ["H", "2i", 0.4115, 0.2531, 0.4604], ["H", "2i", 0.3995, 0.317, 0.9179]], "relaxed_in": "r²SCAN", "starting_structure": "a calculated one from the Materials Project"}, "values": {"infrared_active_lines": 42, "strongest_line_cm-1": 232, "its_intensity_km_per_mol": 212, "total_intensity_km_per_mol": 2572, "highest_polar_longitudinal_frequency_cm-1": 3476, "lines": [{"frequency_cm-1": 61, "symmetry": "Ag", "relative_intensity": null, "raman_active": true, "kinetic_energy": "Zn 49%, K 26%, N 20%"}, {"frequency_cm-1": 63, "symmetry": "Ag", "relative_intensity": null, "raman_active": true, "kinetic_energy": "Zn 49%, K 26%, N 20%"}, {"frequency_cm-1": 81, "symmetry": "Ag", "relative_intensity": null, "raman_active": true, "kinetic_energy": "K 46%, Zn 32%, N 18%"}, {"frequency_cm-1": 86, "symmetry": "Au", "relative_intensity": 4, "raman_active": false, "kinetic_energy": "K 73%"}, {"frequency_cm-1": 91, "symmetry": "Ag", "relative_intensity": null, "raman_active": true, "kinetic_energy": "K 61%, N 22%"}, {"frequency_cm-1": 98, "symmetry": "Ag", "relative_intensity": null, "raman_active": true, "kinetic_energy": "K 64%, Zn 19%"}, {"frequency_cm-1": 105, "symmetry": "Ag", "relative_intensity": null, "raman_active": true, "kinetic_energy": "K 54%, Zn 24%, N 17%"}, {"frequency_cm-1": 107, "symmetry": "Au", "relative_intensity": 7, "raman_active": false, "kinetic_energy": "K 53%, Zn 34%"}, {"frequency_cm-1": 108, "symmetry": "Ag", "relative_intensity": null, "raman_active": true, "kinetic_energy": "K 57%, Zn 28%"}, {"frequency_cm-1": 110, "symmetry": "Au", "relative_intensity": 9, "raman_active": false, "kinetic_energy": "K 52%, N 27%"}, {"frequency_cm-1": 111, "symmetry": "Au", "relative_intensity": 6, "raman_active": false, "kinetic_energy": "K 70%, Zn 17%"}, {"frequency_cm-1": 116, "symmetry": "Au", "relative_intensity": 8, "raman_active": false, "kinetic_energy": "K 71%"}, {"frequency_cm-1": 124, "symmetry": "Ag", "relative_intensity": null, "raman_active": true, "kinetic_energy": "K 81%"}, {"frequency_cm-1": 140, "symmetry": "Au", "relative_intensity": 14, "raman_active": false, "kinetic_energy": "K 43%, Zn 28%, N 24%"}, {"frequency_cm-1": 141, "symmetry": "Ag", "relative_intensity": null, "raman_active": true, "kinetic_energy": "K 67%, N 21%"}, {"frequency_cm-1": 150, "symmetry": "Au", "relative_intensity": 6, "raman_active": false, "kinetic_energy": "N 49%, K 31%, H 18%", "motion": "shifts NH₂ groups"}, {"frequency_cm-1": 151, "symmetry": "Ag", "relative_intensity": null, "raman_active": true, "kinetic_energy": "N 56%, K 25%, H 19%", "motion": "shifts NH₂ groups"}, {"frequency_cm-1": 154, "symmetry": "Au", "relative_intensity": 3, "raman_active": false, "kinetic_energy": "N 76%, H 16%", "motion": "shifts NH₂ groups"}, {"frequency_cm-1": 166, "symmetry": "Ag", "relative_intensity": null, "raman_active": true, "kinetic_energy": "N 68%, K 19%", "motion": "shifts NH₂ groups"}, {"frequency_cm-1": 176, "symmetry": "Ag", "relative_intensity": null, "raman_active": true, "kinetic_energy": "N 63%, H 21%", "motion": "shifts NH₂ groups"}, {"frequency_cm-1": 181, "symmetry": "Au", "relative_intensity": 27, "raman_active": false, "kinetic_energy": "N 60%, K 18%, H 18%", "motion": "shifts NH₂ groups"}, {"frequency_cm-1": 188, "symmetry": "Au", "relative_intensity": 30, "raman_active": false, "kinetic_energy": "N 51%, H 29%, K 16%", "motion": "shifts NH₂ groups"}, {"frequency_cm-1": 199, "symmetry": "Au", "relative_intensity": 16, "raman_active": false, "kinetic_energy": "N 57%, K 21%, H 17%", "motion": "shifts NH₂ groups"}, {"frequency_cm-1": 209, "symmetry": "Ag", "relative_intensity": null, "raman_active": true, "kinetic_energy": "N 62%, H 18%, K 16%", "motion": "shifts NH₂ groups"}, {"frequency_cm-1": 211, "symmetry": "Ag", "relative_intensity": null, "raman_active": true, "kinetic_energy": "N 65%, H 21%", "motion": "shifts NH₂ groups"}, {"frequency_cm-1": 215, "symmetry": "Au", "relative_intensity": 45, "raman_active": false, "kinetic_energy": "N 72%, H 18%", "motion": "shifts NH₂ groups"}, {"frequency_cm-1": 217, "symmetry": "Ag", "relative_intensity": null, "raman_active": true, "kinetic_energy": "N 52%, H 31%", "motion": "shifts NH₂ groups"}, {"frequency_cm-1": 232, "symmetry": "Au", "relative_intensity": 100, "raman_active": false, "kinetic_energy": "N 63%", "motion": "shifts NH₂ groups"}, {"frequency_cm-1": 242, "symmetry": "Au", "relative_intensity": 36, "raman_active": false, "kinetic_energy": "N 71%, H 18%", "motion": "shifts NH₂ groups"}, {"frequency_cm-1": 243, "symmetry": "Ag", "relative_intensity": null, "raman_active": true, "kinetic_energy": "N 68%, H 16%", "motion": "shifts NH₂ groups"}, {"frequency_cm-1": 272, "symmetry": "Ag", "relative_intensity": null, "raman_active": true, "kinetic_energy": "N 77%", "motion": "shifts NH₂ groups"}, {"frequency_cm-1": 288, "symmetry": "Au", "relative_intensity": 47, "raman_active": false, "kinetic_energy": "H 77%, N 20%", "motion": "turns NH₂ groups"}, {"frequency_cm-1": 298, "symmetry": "Ag", "relative_intensity": null, "raman_active": true, "kinetic_energy": "H 55%, N 42%", "motion": "turns NH₂ groups"}, {"frequency_cm-1": 314, "symmetry": "Au", "relative_intensity": 65, "raman_active": false, "kinetic_energy": "H 83%", "motion": "turns NH₂ groups"}, {"frequency_cm-1": 359, "symmetry": "Au", "relative_intensity": 82, "raman_active": false, "kinetic_energy": "N 55%, H 37%", "motion": "stretches Zn–N"}, {"frequency_cm-1": 364, "symmetry": "Ag", "relative_intensity": null, "raman_active": true, "kinetic_energy": "N 56%, H 31%", "motion": "stretches Zn–N"}, {"frequency_cm-1": 368, "symmetry": "Ag", "relative_intensity": null, "raman_active": true, "kinetic_energy": "H 70%, N 26%", "motion": "turns NH₂ groups"}, {"frequency_cm-1": 371, "symmetry": "Au", "relative_intensity": 80, "raman_active": false, "kinetic_energy": "N 53%, H 37%", "motion": "stretches Zn–N"}, {"frequency_cm-1": 380, "symmetry": "Ag", "relative_intensity": null, "raman_active": true, "kinetic_energy": "N 56%, H 34%", "motion": "shifts NH₂ groups"}, {"frequency_cm-1": 382, "symmetry": "Au", "relative_intensity": 47, "raman_active": false, "kinetic_energy": "N 76%", "motion": "shifts NH₂ groups"}, {"frequency_cm-1": 397, "symmetry": "Au", "relative_intensity": 92, "raman_active": false, "kinetic_energy": "N 63%, H 24%", "motion": "shifts NH₂ groups"}, {"frequency_cm-1": 400, "symmetry": "Ag", "relative_intensity": null, "raman_active": true, "kinetic_energy": "N 73%, Zn 16%", "motion": "shifts NH₂ groups"}, {"frequency_cm-1": 406, "symmetry": "Au", "relative_intensity": 2, "raman_active": false, "kinetic_energy": "H 60%, N 36%", "motion": "turns NH₂ groups"}, {"frequency_cm-1": 409, "symmetry": "Ag", "relative_intensity": null, "raman_active": true, "kinetic_energy": "H 49%, N 45%"}, {"frequency_cm-1": 426, "symmetry": "Ag", "relative_intensity": null, "raman_active": true, "kinetic_energy": "N 76%, H 23%", "motion": "shifts NH₂ groups"}, {"frequency_cm-1": 428, "symmetry": "Au", "relative_intensity": 7, "raman_active": false, "kinetic_energy": "N 87%", "motion": "shifts NH₂ groups"}, {"frequency_cm-1": 431, "symmetry": "Ag", "relative_intensity": null, "raman_active": true, "kinetic_energy": "H 67%, N 32%", "motion": "turns NH₂ groups"}, {"frequency_cm-1": 596, "symmetry": "Au", "relative_intensity": 84, "raman_active": false, "kinetic_energy": "H 95%", "motion": "turns NH₂ groups"}, {"frequency_cm-1": 603, "symmetry": "Ag", "relative_intensity": null, "raman_active": true, "kinetic_energy": "H 91%", "motion": "turns NH₂ groups"}, {"frequency_cm-1": 619, "symmetry": "Au", "relative_intensity": 92, "raman_active": false, "kinetic_energy": "H 95%", "motion": "turns NH₂ groups"}, {"frequency_cm-1": 623, "symmetry": "Ag", "relative_intensity": null, "raman_active": true, "kinetic_energy": "H 97%", "motion": "turns NH₂ groups"}, {"frequency_cm-1": 631, "symmetry": "Ag", "relative_intensity": null, "raman_active": true, "kinetic_energy": "H 94%", "motion": "turns NH₂ groups"}, {"frequency_cm-1": 646, "symmetry": "Ag", "relative_intensity": null, "raman_active": true, "kinetic_energy": "H 93%", "motion": "turns NH₂ groups"}, {"frequency_cm-1": 662, "symmetry": "Au", "relative_intensity": 2, "raman_active": false, "kinetic_energy": "H 97%", "motion": "turns NH₂ groups"}, {"frequency_cm-1": 681, "symmetry": "Au", "relative_intensity": 17, "raman_active": false, "kinetic_energy": "H 89%", "motion": "turns NH₂ groups"}, {"frequency_cm-1": 687, "symmetry": "Au", "relative_intensity": 47, "raman_active": false, "kinetic_energy": "H 91%", "motion": "turns NH₂ groups"}, {"frequency_cm-1": 690, "symmetry": "Ag", "relative_intensity": null, "raman_active": true, "kinetic_energy": "H 92%", "motion": "turns NH₂ groups"}, {"frequency_cm-1": 709, "symmetry": "Ag", "relative_intensity": null, "raman_active": true, "kinetic_energy": "H 91%", "motion": "turns NH₂ groups"}, {"frequency_cm-1": 724, "symmetry": "Au", "relative_intensity": 25, "raman_active": false, "kinetic_energy": "H 92%", "motion": "turns NH₂ groups"}, {"frequency_cm-1": 730, "symmetry": "Au", "relative_intensity": 55, "raman_active": false, "kinetic_energy": "H 92%", "motion": "turns NH₂ groups"}, {"frequency_cm-1": 735, "symmetry": "Au", "relative_intensity": 22, "raman_active": false, "kinetic_energy": "H 93%", "motion": "turns NH₂ groups"}, {"frequency_cm-1": 750, "symmetry": "Ag", "relative_intensity": null, "raman_active": true, "kinetic_energy": "H 92%", "motion": "turns NH₂ groups"}, {"frequency_cm-1": 762, "symmetry": "Ag", "relative_intensity": null, "raman_active": true, "kinetic_energy": "H 93%", "motion": "turns NH₂ groups"}, {"frequency_cm-1": 1539, "symmetry": "Ag", "relative_intensity": null, "raman_active": true, "kinetic_energy": "H 93%", "motion": "bends NH₂ groups"}, {"frequency_cm-1": 1543, "symmetry": "Au", "relative_intensity": 8, "raman_active": false, "kinetic_energy": "H 93%", "motion": "bends NH₂ groups"}, {"frequency_cm-1": 1549, "symmetry": "Au", "relative_intensity": 27, "raman_active": false, "kinetic_energy": "H 93%", "motion": "bends NH₂ groups"}, {"frequency_cm-1": 1552, "symmetry": "Ag", "relative_intensity": null, "raman_active": true, "kinetic_energy": "H 92%", "motion": "bends NH₂ groups"}, {"frequency_cm-1": 1571, "symmetry": "Au", "relative_intensity": 21, "raman_active": false, "kinetic_energy": "H 93%", "motion": "bends NH₂ groups"}, {"frequency_cm-1": 1579, "symmetry": "Au", "relative_intensity": 23, "raman_active": false, "kinetic_energy": "H 93%", "motion": "bends NH₂ groups"}, {"frequency_cm-1": 1580, "symmetry": "Ag", "relative_intensity": null, "raman_active": true, "kinetic_energy": "H 93%", "motion": "bends NH₂ groups"}, {"frequency_cm-1": 1583, "symmetry": "Ag", "relative_intensity": null, "raman_active": true, "kinetic_energy": "H 93%", "motion": "bends NH₂ groups"}, {"frequency_cm-1": 3389, "symmetry": "Au", "relative_intensity": 10, "raman_active": false, "kinetic_energy": "H 96%", "motion": "stretches N–H symmetrically"}, {"frequency_cm-1": 3389, "symmetry": "Ag", "relative_intensity": null, "raman_active": true, "kinetic_energy": "H 96%", "motion": "stretches N–H symmetrically"}, {"frequency_cm-1": 3390, "symmetry": "Ag", "relative_intensity": null, "raman_active": true, "kinetic_energy": "H 96%", "motion": "stretches N–H symmetrically"}, {"frequency_cm-1": 3390, "symmetry": "Au", "relative_intensity": 12, "raman_active": false, "kinetic_energy": "H 96%", "motion": "stretches N–H symmetrically"}, {"frequency_cm-1": 3392, "symmetry": "Au", "relative_intensity": 14, "raman_active": false, "kinetic_energy": "H 96%", "motion": "stretches N–H symmetrically"}, {"frequency_cm-1": 3393, "symmetry": "Ag", "relative_intensity": null, "raman_active": true, "kinetic_energy": "H 96%", "motion": "stretches N–H symmetrically"}, {"frequency_cm-1": 3396, "symmetry": "Au", "relative_intensity": 4, "raman_active": false, "kinetic_energy": "H 96%", "motion": "stretches N–H symmetrically"}, {"frequency_cm-1": 3397, "symmetry": "Ag", "relative_intensity": null, "raman_active": true, "kinetic_energy": "H 96%", "motion": "stretches N–H symmetrically"}, {"frequency_cm-1": 3460, "symmetry": "Au", "relative_intensity": 3, "raman_active": false, "kinetic_energy": "H 92%", "motion": "stretches N–H antisymmetrically"}, {"frequency_cm-1": 3464, "symmetry": "Ag", "relative_intensity": null, "raman_active": true, "kinetic_energy": "H 92%", "motion": "stretches N–H antisymmetrically"}, {"frequency_cm-1": 3467, "symmetry": "Au", "relative_intensity": 3, "raman_active": false, "kinetic_energy": "H 92%", "motion": "stretches N–H antisymmetrically"}, {"frequency_cm-1": 3468, "symmetry": "Ag", "relative_intensity": null, "raman_active": true, "kinetic_energy": "H 92%", "motion": "stretches N–H antisymmetrically"}, {"frequency_cm-1": 3472, "symmetry": "Au", "relative_intensity": 0, "raman_active": false, "kinetic_energy": "H 92%", "motion": "stretches N–H antisymmetrically"}, {"frequency_cm-1": 3474, "symmetry": "Ag", "relative_intensity": null, "raman_active": true, "kinetic_energy": "H 92%", "motion": "stretches N–H antisymmetrically"}, {"frequency_cm-1": 3475, "symmetry": "Au", "relative_intensity": 10, "raman_active": false, "kinetic_energy": "H 92%", "motion": "stretches N–H antisymmetrically"}, {"frequency_cm-1": 3476, "symmetry": "Ag", "relative_intensity": null, "raman_active": true, "kinetic_energy": "H 92%", "motion": "stretches N–H antisymmetrically"}]}, "ground_state": {"method": "r²SCAN", "program": "dft", "energy_above_hull_meV_per_atom": 0, "magnetic_order": "none"}, "notes_on_the_results": {"notes": ["The second strongest line, at 397 cm⁻¹, is 92% as strong as the strongest, so a small error could make them change places.", "The Born charges, as means over directions and each element's atoms, are 1.13 for K, 1.65 for Zn, −1.16 for N and 0.09 for H. A line's dipole needn't follow from the mean Born charges, since their principal values run from −1.81 to −0.79 for N and from −0.25 to 0.28 for H."]}, "run_times": {"this_property": ["r²SCAN DFPT Γ-point phonons, permittivity and Born charges with their ground state (30 atoms, 48 k-points, further k-points of its own for the field's response): 1.9 min on 16 vCPUs (Intel Xeon)."]}}